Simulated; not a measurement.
{"formula": "La2Pt4Ga3Sb", "space_group": "P-4m2", "property": "Bader charges", "method": {"name": "r²SCAN, with Bader's analysis of the density", "program": "our DFT code", "known_error": "In our tests on over 100 crystals, our DFT code's and VASP's mean charges of an element differed by 0.01 e in the median, and by about 0.3 e at most, in perchlorates, where our DFT code's match a calculation with all the electrons."}, "notes": ["Sites are numbered by element in the order of the structure's list, and are given only where an element's atoms differ by 0.05 e or more.", "A Bader charge is not an oxidation state: in a salt it's usually smaller, and in an alloy it also counts how the atoms share the space.", "Our own script averages the atoms' charges, and gives any maximum of the density on a bond between two like atoms of a non-metal or metalloid to those atoms.", "Electrons between the atoms, as in an electride, count as an atom's unless the density has a maximum there.", "The values leave out spin–orbit coupling."], "values": {"mean_charges_e": {"La": 1.68, "Pt": -1.26, "Ga": 0.46, "Sb": 0.31}, "charges_of_unlike_sites_e": {"Pt1": -1.08, "Pt2": -1.08, "Pt3": -1.45, "Ga1": 0.43, "Ga2": 0.48}, "mean_basin_volumes_Å3": {"La": 21.5, "Pt": 24.4, "Ga": 14.2, "Sb": 20.5}}, "structure": {"cell": {"a": 4.467, "c": 10.202}, "sites": [["La", "2g", 0, 0.5, 0.2426], ["Pt", "1a", 0, 0, 0], ["Pt", "1b", 0.5, 0.5, 0], ["Pt", "2g", 0, 0.5, 0.636], ["Ga", "1c", 0.5, 0.5, 0.5], ["Ga", "2g", 0, 0.5, 0.88], ["Sb", "1d", 0, 0, 0.5]], "relaxed_in": "r²SCAN", "starting_structure": "a calculated one from the Alexandria database"}, "ground_state": {"method": "r²SCAN", "program": "our DFT code", "energy_above_hull_meV_per_atom": 33, "magnetic_order": "none"}, "run_times": {"this_property": ["Our DFT code, r²SCAN single point with Bader charges (10 atoms, 432 k-points): 49 s on 4 vCPUs (AMD EPYC)."]}}